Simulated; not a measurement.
{"formula": "Ra2Pb3O8", "space_group": "C2/m", "property": "spin–orbit splittings at the band edges", "method": {"name": "r²SCAN with spin–orbit coupling", "program": "dft", "known_error": "In our tests on 11 semiconductors with no atom heavier than tellurium, r²SCAN's split-off energies were typically 5% under the measured ones (in Carrier and Wei, arXiv:cond-mat/0403409), while its gaps are usually too narrow, and its spin splittings have had only one test against measurement (Sakano et al., arXiv:1205.3005)."}, "notes": ["The bands, and so the gap, were made self-consistent with spin–orbit coupling, with no atom moved.", "The crystal has an inversion, which with time reversal keeps every level twofold, so no band's spins are split.", "Coordinates of k are in the reciprocal axes of the conventional cell.", "The remaining notes are on the crystal's structure and ground state.", "Nearly all the compounds of Ra from which the hull is built are copies of like elements' compounds, so a missing competing phase is likelier than usual.", "The gap in r²SCAN is typically 20 to 30% too narrow, by our tests."], "values": {"r²SCAN_gap_without_the_coupling_eV": 1.34, "r²SCAN_gap_with_the_coupling_eV": 1.33, "valence_top_at": "near k = (0, 0.52, 0)", "conduction_bottom_at": "Γ", "valence_spin_splitting_meV": 0, "valence_spin_splitting_coefficient_α_eV_Å": 0, "conduction_spin_splitting_meV": 0, "conduction_spin_splitting_coefficient_α_eV_Å": 0}, "structure": {"cell": {"a": 13.044, "b": 6.838, "c": 5.74, "beta": 110.4}, "sites": [["Ra", "4i", 0.2829, 0, 0.8312], ["Pb", "2a", 0, 0, 0], ["Pb", "4h", 0, 0.2594, 0.5], ["O", "4i", 0.0938, 0, 0.405], ["O", "4i", 0.393, 0, 0.5147], ["O", "8j", 0.0962, 0.2162, 0.8874]], "relaxed_in": "r²SCAN", "starting_structure": "a guess, made by putting other elements into another crystal's structure, with its cell estimated from like compounds, by learned potentials and a fit to DFT's volumes"}, "ground_state": {"method": "r²SCAN", "program": "dft", "energy_above_hull_meV_per_atom": 9, "magnetic_order": "none"}, "notes_on_the_results": {"notes": ["Without the coupling, neither edge is a threefold level that lies clear of the other bands, so no split-off energy is given."]}, "run_times": {"this_property": ["r²SCAN+SOC single point with band energies (13 atoms, 48 k-points, with a search for the band edges over many further k-points): 5.2 min on 16 vCPUs (Intel Xeon)."]}}